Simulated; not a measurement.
{"formula": "RbMnZrF7", "space_group": "Cmcm", "property": "relaxed structure and formation energy", "method": {"name": "r²SCAN+U (U = 1.7 eV on Mn)", "program": "dft", "known_error": "On oxides and halides with a U in our tests, it missed measured formation enthalpies by 0.03 eV per atom and volumes by 1% on average. Its competing phases and elements may have used any of our builds. Put on one zero, their energies agreed within 0.13 meV per atom in nine of ten, but about one magnetic run in fifty ended in another state."}, "notes": ["The hull is built from a list of measured and predicted phases of these elements, in the same method. Most of those were relaxed by a learned potential and then loosely by DFT, which in a few left the potential's cell as it was.", "The energies of the metals with a U, and of O₂, F₂ and Cl₂, each have a shift that is fitted to measured formation enthalpies.", "In our tests on fluorides of Cr and Co, the method favoured the metal's higher valence by about 0.2 eV per metal atom, which bears on the energy above the hull.", "A label such as F1 counts that element's sites, in the structure's order.", "The formation energy is relative to bcc Rb, Mn's fitted energy, ω-Zr (not its usual form) and F₂'s fitted energy.", "Our list of phases has no other structure of this formula, so none was compared.", "Its gap is called direct or indirect in the zone of the magnetic cell, which is twice as large as the crystal's primitive cell and folds its bands.", "In our tests on five chlorides and bromides, the gap in r²SCAN with a U was up to 1.5 eV too narrow. We have tested no fluoride, whose gap may be several eV too narrow.", "r²SCAN+U can choose the wrong magnetic order, or give one to a crystal that really has none."], "caution": "Some of these results are doubtful; see the notes after them.", "structure": {"cell": {"a": 6.669, "b": 10.957, "c": 8.31}, "sites": [["Rb", "4a", 0, 0, 0], ["Mn", "4c", 0, 0.3083, 0.25], ["Zr", "4c", 0, 0.6917, 0.25], ["F", "4c", 0, 0.505, 0.25], ["F", "8f", 0, 0.2983, 0.5061], ["F", "8g", 0.1829, 0.8487, 0.25], ["F", "8g", 0.1984, 0.1419, 0.25]], "relaxed_in": "r²SCAN+U (U = 1.7 eV on Mn)", "before_relaxation": {"source": "a measured one from the Crystallography Open Database", "space_group": "P2_1/m", "cell": {"a": 6.439, "b": 8.218, "c": 6.443, "beta": 117.9}, "sites": [["Rb", "2a", 0, 0, 0], ["Mn", "2e", 0.3187, 0.25, 0.6801], ["Zr", "2e", 0.6915, 0.25, 0.3079], ["F", "2e", 0.03, 0.25, 0.338], ["F", "2e", 0.33, 0.25, 0.042], ["F", "2e", 0.52, 0.25, 0.483], ["F", "2e", 0.649, 0.25, 0.963], ["F", "2e", 0.951, 0.25, 0.657], ["F", "4f", 0.2981, 0.503, 0.7004]]}}, "values": {"formation_energy_eV_per_atom": -3.592, "energy_above_hull_meV_per_atom": 0, "band_gap_eV": 4.8, "gap_is_direct": true, "least_direct_gap_eV": 4.8, "density_g_per_cm3": 3.99, "volume_Å3_per_atom": 15.18, "magnetic_order": "antiferromagnetic", "kind_of_order_is_decided_in_this_method": false, "net_moment_μB_per_formula_unit": 0.0, "dimensions_of_bonding": 3, "is_polar": false, "nearest_neighbours_Å": {"Zr–F": 2.03, "Mn–F": 2.13, "Rb–F": 2.91}, "neighbours": {"Rb": "10 F (4 at 2.91, 4 at 2.92 and 2 at 3.27 Å)", "Mn": "7 F (2 at 2.13, 3 at 2.16 and 2 at 2.25 Å) [MnF₇ pentagonal bipyramid]", "Zr": "7 F at 2.03 to 2.11 Å [ZrF₇ pentagonal bipyramid]", "F1": "1 Zr at 2.05 Å and 1 Mn at 2.16 Å (Zr–F–Mn 180°)", "F2": "1 Zr at 2.03 Å, 1 Mn at 2.13 Å (Zr–F–Mn 174°) and 1 Rb at 3.27 Å", "F3 and F4": "1 Zr at 2.08 to 2.11 Å, 1 Mn at 2.16 to 2.25 Å (Zr–F–Mn 111 to 114°) and 2 Rb at 2.91 to 2.92 Å"}, "shortest_distances_of_other_pairs_Å": {"Mn–Zr": 3.57, "Rb–Mn": 3.97, "Rb–Zr": 3.97}, "lowest_mixture_of_other_formulas": [{"formula": "RbZrF5", "space_group": "P-1", "share_of_atoms": 0.7, "formation_energy_eV_per_atom": -3.856, "structure_is_from": "the Materials Project"}, {"formula": "MnF2", "space_group": "P4_2/mnm", "share_of_atoms": 0.3, "formation_energy_eV_per_atom": -2.953, "structure_is_from": "the Materials Project"}], "energy_above_that_mixture_meV_per_atom": -7}, "measured": ["Measured at 293 K, in space group P2_1/m: a = 6.439 Å, b = 8.218 Å, c = 6.443 Å and β = 117.90° (El-Ghozzi et al., Journal of Solid State Chemistry, 1994; COD 1546000). The relaxed volume is 0.8% larger. The relaxed crystal is more symmetric than the measured one: its cell's shape differs by strains of up to 1.0%, and its atoms are displaced by up to 0.15 Å.", "Measured on RbZrMnF7 (P21/m): volume 15.07 Å³/atom (293 K, diffraction)."], "notes_on_the_results": {"notes": ["DFT reaches this structure both by itself and after a learned potential has taken the relaxation's first steps. Its relaxation looked for no distortion of lower symmetry, except any that an order of spins or orbitals brings. A separate calculation of its harmonic phonons, in the same method, gave an imaginary mode. That may mean that the crystal would distort at 0 K, but in a metal or a magnet it can also be only an error of that calculation. These values are for the structure as given.", "The lowest orders that were compared lie within 1 meV per magnetic atom of each other, so in this method the crystal would order only below about 10 K, if at all, unless other pairs of spins couple more strongly.", "The crystal's relaxation began in space group P2_1/m with 20 atoms in the primitive cell, and ended within 0.03 Å of the higher symmetry of space group Cmcm.", "Through its 7 F, Mn shares edges with 2 Zr, and corners with 3 Zr. Through its 7 F, Zr shares edges with 2 Mn, and corners with 3 Mn. That count leaves out Rb.", "The relaxed crystal is itself among the listed phases, and the Materials Project or the COD lists a sample in its space group.", "The magnetic order is undecided, since the lowest states are too close to rank with confidence.", "The gap depends on the order: in r²SCAN+U and on the same k-points, another state, with a net moment of 5.0 μB per formula unit, has a gap that is 0.28 eV narrower.", "Occupations of the d shells' natural orbitals, out of 1 for each spin, with U = 1.7 eV on Mn: Mn, majority 1.00 × 3, 0.99 × 2 and minority 0.06, 0.05, 0.04, 0.02 × 2."]}, "run_times": {"relaxation_and_ground_state": ["r²SCAN+U single point, 3 runs (20 atoms, spin-polarised): from 21 s (40 k-points, light settings) to 26 s (32 k-points) on 4 vCPUs (AMD EPYC), summing to 72 s.", "r²SCAN+U single point, 12 runs (spin-polarised): from 8 s (20 atoms, 48 k-points, light settings) to 36 s (40 atoms, 72 k-points) on 16 vCPUs (AMD EPYC), summing to 3.2 min.", "r²SCAN+U relaxation, 5 runs (spin-polarised): from 13 s (20 atoms, 3×3×3 k-mesh, 6 steps) to 40 s (40 atoms, 24 k-points, 5 steps) on 16 vCPUs (AMD EPYC), summing to 1.9 min.", "r²SCAN+U single point with band energies, 2 runs (40 atoms, 72 k-points, spin-polarised): 52 s (bands at 38 k-points) and 1.7 min (bands at 96 k-points) on 16 vCPUs (AMD EPYC).", "Together these used 2.1 vCPU-hours."]}}